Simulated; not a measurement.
{"formula": "CuInSiS4", "space_group": "I-4", "property": "point defect", "of": {"defect": "Si on In's site"}, "method": {"name": "r²SCAN supercell at one k-point, searched from several starting structures in PBEsol, corrected for its size, and set against HSE06's band edges", "program": "VASP 6.6.1, with our DFT code for the band edges and the permittivity, and pydefect 0.10.1 for the correction"}, "notes": ["Charges from +1 to −1 were calculated, in a supercell of 56 atoms whose images lie 11.2 Å apart. There, at one mean-value k-point, away from Γ, VASP relaxed ten defect structures with PBEsol, and then, with r²SCAN, the best at each charge that the defect held. A relaxation stops, often at its first step in the second functional, once it is predicted to gain under 4 meV more in the first or 8 meV in the second, and that gain is counted. One that runs out of steps may have up to 50 meV left. The size correction (after Kumagai and Oba) uses a static permittivity of 8.7 to 9.6 by axis.", "The remaining notes are on the crystal's structure and ground state.", "r²SCAN puts Cu's and Ag's filled d levels too high, so such a compound's gap is typically 0.6 to 1.1 eV too narrow, and can close."], "caution": "Some of these results are doubtful; see the notes after them.", "structure": {"cell": {"a": 5.597, "c": 9.74}, "sites": [["Cu", "2a", 0, 0, 0], ["In", "2b", 0, 0, 0.5], ["Si", "2c", 0, 0.5, 0.25], ["S", "8g", 0.2167, 0.2547, 0.1375]], "relaxed_in": "r²SCAN", "starting_structure": "a calculated one, made by putting other elements into a structure from the Materials Project or the Crystallography Open Database and relaxing it with the learned potential PET-OMat"}, "values": {"host_band_gap_eV": 2.72, "stable_charges": null, "transition_levels": [{"charges": "+1/0", "above_valence_band_eV": null, "below_conduction_band_eV": null}, {"charges": "0/-1", "above_valence_band_eV": null, "below_conduction_band_eV": null}], "formation_energy_with_fermi_level_at_valence_band_top_eV": {"+1": -0.56, "0": null, "-1": 4.0}, "formation_energy_with_fermi_level_in_mid_gap_eV": null, "growth_for_these_energies": {"favours_the_defect": "most", "chemical_potentials_from_elements_at_0_K_eV": {"Si": -0.28, "In": -0.58}, "in_equilibrium_with": ["solid SiS₂ from the Materials Project", "solid Cu₄Si from our own calculations", "solid Cu₅Si₂S₇ (structure by analogy)"]}, "opposite_growth": {"chemical_potentials_from_elements_at_0_K_eV": {"Si": -2.29, "In": -1.93}, "in_equilibrium_with": ["elemental S", "solid CuIn₅S₈ from the Materials Project", "solid Cu₃SiS₄ from Alexandria"], "adds_to_formation_energy_eV": 0.66}, "unpaired_electrons": {"+1": 0, "0": 1, "-1": 0}}, "ground_state": {"method": "r²SCAN", "program": "our DFT code", "energy_above_hull_meV_per_atom": 0, "magnetic_order": "none"}, "notes_on_the_results": {"notes": ["Aligned by the mean electrostatic potential, HSE06's valence-band top lies 0.70 eV below r²SCAN's, and its conduction-band bottom 0.15 eV above r²SCAN's, whose gap is 1.86 eV with the supercell's settings. Unless it is said below, a deep level stays put while those edges move, so its depth changes by that edge's shift.", "At a charge of +1, it has 4 S at 2.19 Å, where In had 4 S at 2.49 Å. At a charge of −1, it has 3 S at 2.31 to 2.37 Å, where In had 4 S at 2.49 Å (of which 1 S is now 3.09 Å away), and one S atom has moved 0.8 Å away from the defect's site. At a charge of 0 the defect has the localised electron. 26% of its orbital is on one Si, with 39% in all on three S nearby. The Si's 4 bonds to S, of 2.19 Å, lengthen by between 0.09 and 0.19 Å.", "The following capture's numbers are only for information, and aren't settled, since the energy of one of its two charges isn't. At a charge of 0 the defect can capture a hole from the valence-band top, which frees 2.23 eV. The atoms then move, by 3.7 amu^½ Å in mass-weighted distance, and give 0.75 eV to phonons, so the emission peaks at 1.49 eV. Of that relaxation, 0.07 eV is the correction for the cell's size, mostly for the ions' polarisation beyond it. The motion and its forces are only those within the cell. By the forces that set off that motion, the phonons' mean energy is 33 meV, and so the Huang–Rhys factor is 22. That makes the band 0.37 eV wide at half its height in the cold, and 0.49 eV at 300 K. The two states' parabolas cross 0.74 eV up, which is the classical barrier to capture without light. Any error in HSE06's gap passes into these energies.", "At a charge of 0 the electron is loosely trapped. In our tests such ones came out up to 1.1 eV deeper than in HSE06, so that charge's energy and levels aren't settled. That charge may be the lowest in mid-gap, so the energy there isn't settled.", "These numbers aren't settled, and are only for information. The charges that came out stable are +1, 0 and −1. With the Fermi level at the valence-band top, the formation energy came out at 1.67 eV at a charge of 0. A localised carrier's energy is from an orbital of the distorted cell without it, and moves with its band edge from r²SCAN to HSE06. Counted from the valence-band top, the runs put the level (+1/0) at 2.23 eV and the level (0/−1) at 2.33 eV. In mid-gap the formation energy came out at 0.80 eV.", "With the Fermi level less than 0.56 eV above the valence-band top its energy is below zero, so it would form until it had pushed the Fermi level back.", "Only the nearest neighbours are listed, so longer bonds may be left out. HSE06 often makes so wide a gap too narrow, by a few tenths of an eV or, in the widest, by over 2 eV, so levels may lie further from one edge or both than is given, and one just inside the true gap may be missed. The edges' error also passes into the formation energies of charged states, and of those with a shallow or localised carrier."], "on_the_method": {"known_error": "This sort of defect wasn't checked systematically, but donors' levels deeper than 0.1 eV were 0.4 eV from measured ones on average, and anion vacancies' 0.6 eV; formation energies were 0.5 eV off for Schottky and Frenkel pairs, nearly all in halides, and a like calculation of neutral oxygen vacancies was 0.8 eV off."}}, "run_times": {"this_property": ["Our DFT code, r²SCAN single point (7 atoms, 4×4×4 k-mesh): 5 s on 4 vCPUs (Intel Xeon 6975P-C).", "Our DFT code, HSE06 single point with band energies (7 atoms, 4×4×4 k-mesh, bands at 1 k-point): 21 s on 16 vCPUs (AMD EPYC).", "Our DFT code, r²SCAN single point with band energies (7 atoms, 128 k-points, bands at 4 k-points): 6 s on 4 vCPUs (Intel Xeon 6975P-C).", "Our DFT code, r²SCAN DFPT Γ-point phonons, permittivity and Born charges with their ground state (7 atoms, 5×5×5 k-mesh, further k-points of its own for the field's response): 25 s on 16 vCPUs (AMD EPYC).", "pydefect, finite-size charge corrections, 16 runs: 2 to 3 s each on 4 vCPUs (Intel Xeon), summing to 33 s.", "Its runs, timed or not, include those on the perfect crystal, and any on an element, but not those behind its hull of competing phases."]}}